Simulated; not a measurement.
{"material": "amorphous SiO₂/largely crystalline HfO₂ with an oxide layer of 75% Al and 25% Lu", "family": "dipole layers between amorphous silica and largely crystalline hafnia", "design": {"dopant": "Al", "codopant": "Lu", "share": 25}, "added_cations_1e14_per_cm2": {"Al": 5.44, "Lu": 1.81}, "method": "Learned potentials made this structure. NEP89 quenched the two films, and PET-MAD relaxed them, and then, with every mass set to 25 u, melted the middle of the stack at 5000 K, held it at 3200 K for 4.5 ps, cooled it to 1400 K in 9 ps and then to 100 K, and relaxed it. r²SCAN at 500 eV (PAW, Γ point, dipole correction) then relaxed it for up to 12 steps, towards 0.12 eV/Å. Atoms tagged 0 stayed where the potentials put them, and those tagged 2 moved as one body. The undoped stacks' and crystalline oxides' values were calculated beforehand in the DFT code, with the same PAW files. A threshold shift is the vacuum step of a blank, which is the same stack with a layer of HfO₂, less this stack's.", "check_against_measurements": "This method missed its check: for six elements, differences between mean shifts were 0.32 V off, where 0.25 was allowed and predicting no change gives 0.44. That supports a large change's direction, and not its size. The other quantities are unchecked. Measured with Al alone, in other stacks: +40 mV for each 10¹⁴/cm² (Suarez-Segovia et al., IEEE Electron Device Letters), and +0.12 V for 0.56 nm of its oxide (Zheng et al., IEEE Transactions on Electron Devices, 2022). No measured shift was compared for Lu.", "limits": "There is no silicon channel, gate metal or fixed charge, and the layer was put at the interface by hand. The potentials have no explicit long-range electrostatics. PET-MAD's energies favour large dipoles more than r²SCAN's do, so it probably exaggerates differences between layers. The slab's free faces can set its gap. The melt's height is fixed by an assumed volume for each oxide, which the added thickness mostly repeats.", "note": "This is one small glass. Its step scatters from glass to glass by 0.6 to 1.2 V, depending on the layer, so only the mean of many is a prediction. A state's shares are as the DFT code divides it among the atoms, and another division would give other shares.", "zero_of_the_shifts": "The blank only adds HfO₂ to HfO₂, which should shift nothing, yet its vacuum step lies 0.26 ± 0.05 V from that of the stack with no layer, for an unknown cause. So the zero of these shifts is unsure by about that much, and those from the blank were mostly more negative than the measured ones. This layer's mean shift is negative from the blank and positive from the stack with no layer, so the calculation doesn't show which way it moves a threshold.", "threshold_shift_of_all_cells_V": {"mean": -0.041, "standard_error": 0.077, "cells": 127, "mean_from_the_stack_with_no_layer": 0.223}, "r2SCAN": {"vacuum_step_hafnia_less_silica_eV": -1.248, "slab_gap_eV": 4.264, "highest_filled_state_shares": {"Si": 0.01, "O": 0.95, "Hf": 0.01, "Al": 0.02, "Lu": 0.01}, "lowest_empty_state_shares": {"Si": 0.0, "O": 0.38, "Hf": 0.61, "Al": 0.0, "Lu": 0.0}, "threshold_shift_V": -0.358, "largest_force_left_eV_per_angstrom": 0.122, "dopants": {"Al": {"effective_coordination_number": 4.21, "oxygen_bond_angstrom": 1.814, "share_of_its_oxygens_on_Si": 0.27, "share_of_its_oxygens_on_Hf": 0.64}, "Lu": {"effective_coordination_number": 5.59, "oxygen_bond_angstrom": 2.25, "share_of_its_oxygens_on_Si": 0.38, "share_of_its_oxygens_on_Hf": 0.46}}, "Si_O_Si_bridges": 44, "oxygens_on_one_Si": 8, "O_O_bonds": 0}, "structure_from_the_learned_potentials": {"cell_angstrom": [10.5, 10.5, 29.0], "elements": "Si Si O O Si O O Si O Si Si Si O O O O Si Si O O O O Si O O O O O Si O Si O O O O O Si O Si O Si O O O O O O O O O Si O Si Si Si Si O Si O O O O O Si Si O O O O O O Si O Hf O Hf O O O O O O O O O Hf O Hf Hf O O O O O O Hf Hf O Hf Hf O O O O O O Hf Hf O Hf Hf Hf O O Hf O Hf O O Hf O Hf O O Hf Hf O Hf O O O O O O Hf O O O O Hf O Hf O O Al O O O O O Al O Lu Al Al Lu Al O O O O Al O O", "tags": "01100001000110100010110101011010010101101011100000010111000111101101010122212111112121121221121211112112222111212221222222221211222111221122111111111111111111111111", "positions_angstrom": [[4.136, 7.156, 6.646], [7.762, 0.386, 11.765], [4.925, 2.568, 13.629], [8.192, 3.64, 8.964], [0.783, 10.255, 6.298], [3.46, 0.611, 9.33], [5.888, 6.121, 8.864], [3.932, 6.451, 11.897], [10.328, 5.417, 8.242], [1.398, 2.364, 6.791], [1.23, 7.497, 6.217], [8.366, 7.525, 14.243], [8.026, 9.448, 10.938], [1.045, 3.868, 6.367], [2.573, 2.844, 10.324], [9.166, 0.664, 9.163], [3.33, 0.616, 7.722], [4.938, 7.411, 9.261], [4.681, 5.863, 13.162], [4.761, 0.127, 7.183], [1.668, 9.625, 15.154], [8.312, 7.468, 12.576], [5.347, 4.935, 7.842], [3.55, 0.969, 11.914], [4.253, 4.158, 8.751], [8.217, 9.089, 14.767], [7.31, 9.97, 7.399], [1.347, 6.721, 10.194], [9.029, 8.21, 11.268], [4.71, 5.647, 6.526], [8.443, 3.092, 10.493], [0.608, 2.029, 8.172], [0.932, 1.259, 5.662], [1.124, 0.704, 10.475], [3.703, 7.352, 8.204], [3.468, 5.134, 11.059], [5.804, 9.42, 7.467], [5.063, 2.922, 11.064], [8.186, 3.975, 13.38], [8.168, 1.87, 7.017], [0.006, 1.513, 9.587], [9.794, 10.191, 6.894], [9.359, 4.957, 13.89], [7.674, 1.71, 10.803], [2.699, 7.474, 12.301], [0.265, 6.257, 5.773], [1.03, 7.616, 7.846], [5.348, 8.243, 6.399], [2.071, 10.156, 7.316], [5.714, 8.797, 8.971], [7.937, 3.423, 7.39], [10.037, 2.755, 10.506], [8.584, 0.428, 7.641], [2.662, 1.242, 10.574], [3.886, 3.792, 10.288], [1.213, 7.206, 11.729], [6.418, 3.913, 7.214], [10.377, 4.962, 6.68], [2.784, 7.264, 5.789], [4.744, 7.375, 10.849], [0.119, 8.467, 11.887], [8.084, 4.074, 11.745], [6.325, 3.677, 16.657], [0.256, 6.779, 9.011], [5.002, 1.717, 12.218], [10.02, 7.353, 14.533], [2.973, 2.084, 7.093], [9.423, 7.411, 9.856], [0.846, 8.879, 5.446], [6.821, 4.447, 14.167], [8.918, 4.305, 6.436], [0.169, 5.862, 14.096], [3.377, 0.437, 23.49], [9.997, 7.435, 22.026], [5.863, 2.185, 21.726], [8.444, 5.693, 19.351], [5.861, 5.684, 21.733], [7.273, 8.904, 17.482], [4.447, 0.415, 19.952], [4.474, 3.877, 19.844], [3.27, 0.679, 16.39], [8.935, 4.074, 16.317], [0.612, 9.183, 21.734], [1.323, 5.437, 15.093], [0.61, 5.686, 21.739], [0.647, 7.478, 18.231], [9.745, 3.94, 19.849], [2.084, 2.186, 23.118], [8.664, 2.148, 15.947], [8.626, 3.934, 23.494], [8.586, 2.19, 21.53], [10.12, 9.191, 17.878], [9.596, 0.421, 19.957], [3.339, 2.192, 21.534], [7.322, 5.967, 17.669], [9.997, 3.935, 22.023], [1.349, 0.386, 17.022], [4.849, 5.577, 18.113], [0.478, 3.918, 18.144], [8.468, 2.13, 19.491], [5.862, 9.184, 21.731], [9.781, 7.509, 19.832], [2.069, 5.562, 17.626], [3.338, 9.183, 21.537], [3.375, 3.934, 23.492], [8.584, 5.684, 21.538], [2.083, 5.684, 23.123], [3.192, 9.184, 19.404], [4.765, 9.353, 17.984], [8.589, 9.258, 19.238], [2.083, 9.183, 23.121], [3.523, 9.083, 15.87], [8.626, 0.437, 23.484], [8.624, 7.435, 23.496], [7.332, 9.183, 23.119], [7.232, 3.836, 19.307], [10.0, 0.435, 22.017], [6.184, 3.934, 23.544], [3.334, 5.684, 21.536], [7.334, 2.186, 23.114], [3.374, 7.434, 23.491], [4.75, 0.435, 22.02], [6.187, 0.437, 23.544], [0.934, 3.933, 23.55], [3.254, 5.631, 19.391], [7.332, 5.683, 23.121], [7.19, 0.541, 19.132], [3.072, 2.2, 19.333], [0.937, 0.436, 23.544], [0.934, 7.437, 23.554], [6.184, 7.435, 23.546], [4.878, 2.097, 18.103], [2.048, 0.406, 19.118], [4.53, 7.463, 19.82], [4.746, 3.934, 22.019], [8.586, 9.181, 21.536], [1.933, 3.935, 19.609], [2.019, 7.398, 19.656], [0.612, 2.187, 21.731], [4.747, 7.433, 22.02], [6.977, 0.974, 16.212], [5.951, 7.418, 18.23], [7.279, 7.492, 19.675], [9.648, 2.229, 17.895], [2.88, 5.558, 15.956], [7.476, 6.624, 15.18], [10.231, 0.852, 15.724], [10.035, 5.779, 18.042], [5.329, 9.583, 15.242], [3.656, 7.129, 15.916], [6.944, 9.693, 15.888], [9.007, 0.308, 12.769], [10.25, 9.846, 14.159], [7.448, 5.04, 16.076], [5.545, 0.439, 18.563], [4.903, 2.068, 15.859], [5.044, 4.399, 14.001], [6.181, 0.586, 12.318], [3.969, 4.235, 15.41], [1.8, 2.431, 17.592], [8.475, 2.528, 14.007], [5.701, 3.927, 18.354], [2.185, 8.885, 17.576], [0.668, 5.96, 12.565]]}, "structure_after_r2SCAN": {"cell_angstrom": [10.5, 10.5, 29.0], "elements": "Si Si O O Si O O Si O Si Si Si O O O O Si Si O O O O Si O O O O O Si O Si O O O O O Si O Si O Si O O O O O O O O O Si O Si Si Si Si O Si O O O O O Si Si O O O O O O Si O Hf O Hf O O O O O O O O O Hf O Hf Hf O O O O O O Hf Hf O Hf Hf O O O O O O Hf Hf O Hf Hf Hf O O Hf O Hf O O Hf O Hf O O Hf Hf O Hf O O O O O O Hf O O O O Hf O Hf O O Al O O O O O Al O Lu Al Al Lu Al O O O O Al O O", "tags": "01100001000110100010110101011010010101101011100000010111000111101101010122212111112121121221121211112112222111212221222222221211222111221122111111111111111111111111", "positions_angstrom": [[4.136, 7.156, 6.646], [7.646, 0.362, 11.624], [4.795, 2.54, 13.542], [8.192, 3.64, 8.964], [0.783, 10.255, 6.298], [3.46, 0.611, 9.33], [5.888, 6.121, 8.864], [3.842, 6.433, 11.878], [10.328, 5.417, 8.242], [1.398, 2.364, 6.791], [1.23, 7.497, 6.217], [8.088, 7.456, 14.075], [7.907, 9.415, 10.812], [1.045, 3.868, 6.367], [2.51, 2.831, 10.275], [9.166, 0.664, 9.163], [3.33, 0.616, 7.722], [4.938, 7.411, 9.261], [4.621, 5.865, 13.133], [4.761, 0.127, 7.183], [1.42, 9.459, 14.828], [8.162, 7.394, 12.406], [5.347, 4.935, 7.842], [3.456, 0.947, 11.895], [4.253, 4.158, 8.751], [7.812, 9.019, 14.503], [7.31, 9.97, 7.399], [1.349, 6.764, 10.176], [8.919, 8.186, 11.158], [4.71, 5.647, 6.526], [8.407, 3.074, 10.469], [0.608, 2.029, 8.172], [0.932, 1.259, 5.662], [1.09, 0.67, 10.447], [3.703, 7.352, 8.204], [3.39, 5.106, 11.048], [5.804, 9.42, 7.467], [4.995, 2.89, 11.008], [8.084, 3.965, 13.283], [8.168, 1.87, 7.017], [-0.009, 1.516, 9.582], [9.794, 10.191, 6.894], [9.27, 4.89, 13.88], [7.572, 1.715, 10.705], [2.586, 7.42, 12.324], [0.265, 6.257, 5.773], [1.03, 7.616, 7.846], [5.348, 8.243, 6.399], [2.071, 10.156, 7.316], [5.714, 8.797, 8.971], [7.937, 3.423, 7.39], [9.996, 2.724, 10.532], [8.584, 0.428, 7.641], [2.609, 1.231, 10.541], [3.823, 3.779, 10.259], [1.11, 7.234, 11.696], [6.418, 3.913, 7.214], [10.377, 4.962, 6.68], [2.784, 7.264, 5.789], [4.646, 7.374, 10.834], [-0.008, 8.488, 11.822], [8.017, 4.106, 11.66], [5.992, 3.487, 16.403], [0.256, 6.779, 9.011], [4.912, 1.688, 12.143], [9.74, 7.36, 14.429], [2.973, 2.084, 7.093], [9.391, 7.4, 9.779], [0.846, 8.879, 5.446], [6.685, 4.371, 14.046], [8.918, 4.305, 6.436], [-0.0, 5.92, 13.985], [2.747, 0.31, 23.254], [9.367, 7.307, 21.79], [5.233, 2.058, 21.49], [7.843, 5.617, 19.125], [5.231, 5.557, 21.498], [6.68, 8.735, 17.156], [3.839, 0.328, 19.738], [3.892, 3.726, 19.629], [2.806, 0.598, 16.247], [8.669, 3.939, 16.244], [-0.018, 9.056, 21.498], [1.269, 5.706, 14.889], [-0.02, 5.558, 21.504], [0.1, 7.366, 18.022], [9.153, 3.778, 19.606], [1.454, 2.058, 22.882], [8.364, 1.998, 15.726], [7.996, 3.806, 23.259], [7.957, 2.063, 21.295], [9.51, 9.024, 17.638], [8.978, 0.266, 19.733], [2.71, 2.065, 21.298], [6.769, 5.816, 17.409], [9.367, 3.808, 21.787], [0.912, 0.332, 16.87], [4.282, 5.326, 17.854], [-0.189, 3.775, 17.892], [7.89, 1.969, 19.264], [5.232, 9.057, 21.495], [9.175, 7.388, 19.614], [1.611, 5.634, 17.409], [2.708, 9.056, 21.302], [2.745, 3.807, 23.257], [7.954, 5.556, 21.302], [1.453, 5.556, 22.887], [2.616, 9.057, 19.179], [4.215, 9.296, 17.773], [7.974, 9.09, 18.969], [1.453, 9.056, 22.886], [3.153, 9.083, 15.722], [7.996, 0.31, 23.249], [7.994, 7.307, 23.26], [6.702, 9.056, 22.883], [6.668, 3.703, 19.08], [9.37, 0.308, 21.782], [5.555, 3.806, 23.308], [2.704, 5.556, 21.3], [6.704, 2.058, 22.879], [2.744, 7.306, 23.255], [4.12, 0.308, 21.784], [5.557, 0.309, 23.308], [0.304, 3.806, 23.314], [2.69, 5.508, 19.168], [6.702, 5.556, 22.885], [6.606, 0.395, 18.868], [2.495, 2.149, 19.116], [0.307, 0.308, 23.308], [0.304, 7.309, 23.318], [5.554, 7.308, 23.311], [4.392, 1.996, 17.858], [1.477, 0.314, 18.917], [3.939, 7.321, 19.5], [4.116, 3.807, 21.783], [7.956, 9.054, 21.3], [1.349, 3.864, 19.348], [1.424, 7.333, 19.477], [-0.018, 2.059, 21.495], [4.117, 7.305, 21.784], [6.724, 0.868, 15.928], [5.303, 7.25, 17.836], [6.666, 7.367, 19.362], [9.154, 1.995, 17.71], [2.73, 5.604, 15.925], [7.262, 6.514, 15.017], [9.905, 0.711, 15.507], [9.505, 5.678, 17.878], [4.875, 9.848, 15.038], [3.704, 7.148, 16.095], [6.542, 9.617, 15.616], [8.892, 0.3, 12.608], [10.004, 9.694, 13.964], [7.154, 4.895, 15.896], [4.947, 0.34, 18.4], [4.63, 1.783, 15.621], [4.876, 4.36, 13.966], [6.083, 0.553, 12.21], [3.684, 4.254, 15.251], [1.261, 2.351, 17.371], [8.346, 2.484, 13.816], [5.196, 3.749, 18.067], [1.648, 8.8, 17.335], [0.411, 6.007, 12.428]]}, "run_times": ["melt and quench of 2 cells with the learned potential PET-MAD, 64 runs (164 atoms): 2,126 to 6,002 s each on 4 vCPUs (AMD EPYC, Intel Xeon).", "r²SCAN relaxation, 128 runs (164 atoms): 113 to 1,000 s each on 16 vCPUs (AMD EPYC, Intel Xeon).", "HSE06 single point, 4 runs (164 atoms): 379 to 558 s each on 16 vCPUs (AMD EPYC)."]}